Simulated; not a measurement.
{"formula": "CsScInCl6", "space_group": "P312", "property": "magnetic ground state among collinear orders", "method": {"name": "r²SCAN+rVV10", "program": "dft", "known_error": "On insulators without a U in our tests, it told rightly whether a magnet has a net moment or is an antiferromagnet in 124 of 135, missed measured ordered moments by 0.4 μB on average, and gave an order to 9 of 22 that really have none. Its competing phases and elements may have used any of our builds. Put on one zero, their energies agreed within 0.13 meV per atom in nine of ten, but about one magnetic run in fifty ended in another state."}, "notes": ["The moments are spins alone, and a site's is that within a sphere whose radius is about 0.4 of its atom's shortest bond."], "caution": "Some of these results are doubtful; see the notes after them.", "values": {"magnetic_order": "antiferromagnetic", "kind_of_order_is_decided_in_this_method": true, "net_moment_μB_per_formula_unit": 0.0, "site_moments_μB": {"In": [0.3, -0.3], "Cl": [0.05, -0.05]}, "list_of_orders": [{"order": "the ground state's order (spins opposed in 2/3 of the In–In pairs at 6.86 Å and all at 7.49 Å)", "energy_meV_per_magnetic_atom": -3.5}, {"order": "spins opposed in 2/3 of the In–In pairs at 6.86 Å and none at 7.49 Å", "energy_meV_per_magnetic_atom": -3.2}, {"order": "spins opposed in none of the In–In pairs at 6.86 Å and all at 7.49 Å", "energy_meV_per_magnetic_atom": -0.4}, {"order": "parallel spins", "energy_meV_per_magnetic_atom": 0}]}, "structure": {"cell": {"a": 6.856, "c": 7.493}, "sites": [["Cs", "1a", 0, 0, 0], ["Sc", "1d", "1/3", "2/3", 0.5], ["In", "1f", "2/3", "1/3", 0.5], ["Cl", "6l", 0.0243, 0.384, 0.3059]], "relaxed_in": "r²SCAN+rVV10", "starting_structure": "a calculated one from the Alexandria database"}, "ground_state": {"method": "r²SCAN+rVV10", "program": "dft", "energy_above_hull_meV_per_atom": 118}, "notes_on_the_results": {"notes": ["By their coarse meshes of k-points, the list's energies can be several meV off.", "Spins are opposed in 2/3 of the In–In pairs at 6.86 Å and in all at 7.49 Å. The spins form alternating (101) layers, 4.7 Å apart.", "This is the lowest state found from five collinear starts. The list's distances and energies, per In, are from rougher runs with fewer k-points, on the structure relaxed from parallel spins. With the full k-points, and relaxed only where that promised a gain, this state lies 3.4 meV per In below parallel spins. Relaxing this order promised next to no gain, so its structure is the one to which the parallel start relaxed. The list leaves out the state without moments, which lies at +91.", "In r²SCAN+rVV10, a gap as narrow as this crystal's is often half the real one, or less."]}}